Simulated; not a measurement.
{"formula": "CsYPuI6", "space_group": "P312", "property": "relaxed structure and formation energy", "method": {"name": "r²SCAN+rVV10", "program": "dft", "known_error": "On compounds of Pa to Cm in our tests, with or without rVV10, it missed over 50 measured formation enthalpies by 0.07 to 0.08 eV per atom and 147 volumes by 2.2% on average."}, "notes": ["A learned potential took the relaxation's first steps, and DFT finished it. No distortion of lower symmetry was looked for, except any that an order of spins or orbitals brings, so the crystal may be unstable against one.", "The values with spin–orbit coupling rest on a further run, with no atom moved and the spins started along c. All the others leave it out. With Pa to Cm we haven't tested the coupling's effect on the formation energy against measurement, and it can differ much between functionals and between programs.", "The hull is built from a list of measured and predicted phases of these elements, in the same method. Most of those were relaxed by a learned potential and then loosely by DFT, which in a few left the potential's cell as it was.", "In our tests the cohesive energies of 22 transition metals missed by 0.4 eV per atom on average, and a compound carries its elements' errors in proportion.", "In our tests the cohesive energies of Th to Cm missed by up to 1 eV per atom.", "The density takes Pu's mass number as 244.", "Our list of phases has no other structure of this formula, so none was compared.", "A partly filled 5f shell has several states in r²SCAN, and a calculation can end in one that is up to 0.1 eV per atom above the lowest, with another gap and another ranking of the magnetic orders.", "The moments on plutonium are the spins alone, without the orbital moment, which opposes the spin and is usually as large or larger. The real moments on plutonium, and their order, may be quite different, or they may vanish. With five 5f electrons plutonium's real moment is about 1 μB at most, and with six it is zero, so a larger spin here doesn't mean a larger real moment.", "Plutonium has no stable isotope, so this crystal is radioactive.", "Its two gaps alone don't show whether spin–orbit coupling has inverted the bands.", "With spin–orbit coupling a gap in r²SCAN+rVV10 is usually too narrow, unless the bands are inverted, so it needn't be nearer the real one than the gap without.", "r²SCAN+rVV10 can choose the wrong magnetic order, or give one to a crystal that really has none."], "caution": "Some of these results are doubtful; see the notes after them.", "structure": {"cell": {"a": 8.103, "c": 7.895}, "sites": [["Cs", "1a", 0, 0, 0], ["Y", "1d", "1/3", "2/3", 0.5], ["Pu", "1f", "2/3", "1/3", 0.5], ["I", "6l", 0.0151, 0.3881, 0.2691]], "relaxed_in": "r²SCAN+rVV10", "before_relaxation": {"source": "a calculated one from the Alexandria database", "space_group": "P312", "cell": {"a": 8.025, "c": 8.761}, "sites": [["Cs", "1a", 0, 0, 0], ["Y", "1d", "1/3", "2/3", 0.5], ["Pu", "1f", "2/3", "1/3", 0.5], ["I", "6l", 0.0132, 0.3735, 0.2929]]}}, "values": {"formation_energy_eV_per_atom": -1.546, "energy_above_hull_meV_per_atom": 59, "cohesive_energy_eV_per_atom": 3.5, "band_gap_eV": 0.47, "gap_is_direct": false, "least_direct_gap_eV": 0.49, "density_g_per_cm3": 4.54, "volume_Å3_per_atom": 49.87, "magnetic_order": "ferromagnetic", "kind_of_order_is_decided_in_this_method": false, "net_moment_μB_per_formula_unit": 6.0, "formation_energy_with_spin_orbit_eV_per_atom": -1.496, "band_gap_with_spin_orbit_eV": 0.26, "dimensions_of_bonding": 3, "is_polar": false, "nearest_neighbours_Å": {"Y–I": 3.04, "Pu–I": 3.2, "Cs–I": 3.75}, "neighbours": {"Cs": "6 I at 3.75 Å [CsI₆ octahedron]", "Y": "6 I at 3.04 Å [YI₆ octahedron, angles 85 to 100°]", "Pu": "6 I at 3.20 Å [PuI₆ octahedron, angles 80 to 100°]", "I": "1 Y at 3.04 Å, 1 Pu at 3.20 Å and 1 Cs at 3.75 Å"}, "lowest_mixture_of_other_formulas": [{"formula": "Cs3YI6", "space_group": "P4_2/m", "share_of_atoms": 0.37, "formation_energy_eV_per_atom": -1.773, "structure_is_by_analogy": true}, {"formula": "PuI2", "space_group": "I4/mmm", "share_of_atoms": 0.333, "formation_energy_eV_per_atom": -1.401, "structure_is_by_analogy": true}, {"formula": "YI3", "space_group": "R-3", "share_of_atoms": 0.296, "formation_energy_eV_per_atom": -1.624, "structure_is_from": "the Materials Project"}], "energy_above_that_mixture_meV_per_atom": 59}, "notes_on_the_results": {"notes": ["Through its 6 I, Y shares edges with 3 Pu. Through its 6 I, Pu shares edges with 3 Y. That count leaves out Cs.", "The formation energy is relative to bcc Cs, hcp Y (ferromagnetic in r²SCAN+rVV10, unlike the real metal; the moments lower that metal by about 40 meV per Y atom), distorted δ-Pu (not its usual form, antiferromagnetic in r²SCAN+rVV10, unlike the real metal) and solid I₂.", "The magnetic order is undecided, since the lowest states are too close to rank with confidence. The spins lie 7.9 Å or more apart and hardly couple, so they would be paramagnetic at all but the lowest temperatures.", "The band gap is indirect, from Γ to a point near k = (0.23, 0.21, 0.01). Both edges of the gap belong to the majority spin. The least direct gap within one spin lies at a point near k = (0.24, 0.19, 0). r²SCAN puts the filled 5f levels of plutonium too high and the empty ones too low, so the real gap may be much wider than r²SCAN's, as it was by 1.5 to 2 eV in our tests of three dioxides. Here k is in the reciprocal axes of the conventional cell."]}, "run_times": {"relaxation_and_ground_state": ["The learned potential PET-OMat, first guess at the structure, which DFT may not use (9 atoms): 15 s on 4 vCPUs (AMD EPYC).", "r²SCAN+rVV10 single point, 6 runs (spin-polarised): from 58 s (9 atoms, 36 k-points, light settings) to 2.5 min (9 atoms, 4×4×4 k-mesh, light settings) on 4 vCPUs, summing to 10 min.", "r²SCAN+rVV10 single point, 5 runs (18 atoms, 32 k-points, spin-polarised, light settings): 66 s to 1.9 min each on 16 vCPUs (Intel Xeon), summing to 7.0 min.", "r²SCAN+rVV10 relaxation, 6 runs (spin-polarised): from 83 s (9 atoms, 96 k-points, 2 steps) to 17 min (18 atoms, 32 k-points, 18 steps) on 16 vCPUs, summing to 35 min.", "r²SCAN+rVV10 single point with band energies, 4 runs (9 atoms, spin-polarised): from 64 s (36 k-points, bands at 17 k-points) to 2.6 min (96 k-points, bands at 65 k-points) on 16 vCPUs (Intel Xeon), summing to 6.5 min.", "r²SCAN+rVV10+SOC single point with band energies, 2 runs (9 atoms, 36 k-points): 6.6 min (bands at 17 k-points) and 19 min (with a search for the band edges over many further k-points) on 16 vCPUs (Intel Xeon).", "Together these used 20 vCPU-hours."]}}